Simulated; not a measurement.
{"formula": "Cr2SiO4", "space_group": "Fddd", "property": "band gap", "method": {"name": "HSE06, without phonons or spin–orbit coupling", "program": "dft", "known_error": "In our tests on 44 magnetic insulators of 3d metals, HSE06 missed the measured gap, mostly an edge of absorption, by 0.7 eV on average, and was usually too wide."}, "notes": ["HSE06's band edges were sought on its k-mesh, at points where the ground state's bands lie at or near their edges, and where its own levels pointed to a narrower gap. So a place that symmetry doesn't fix is usually taken from those bands, and is only rough.", "Excitations within a partly filled d shell can absorb light far below this gap.", "Coordinates of k are in the reciprocal axes of the conventional cell.", "The remaining notes are on the crystal's structure and ground state.", "r²SCAN+U can choose the wrong magnetic order, or give one to a crystal that really has none."], "caution": "The crystal's structure or ground state is in some doubt; see the notes after the results.", "structure": {"origin_choice": 2, "cell": {"a": 5.685, "b": 9.686, "c": 11.18}, "sites": [["Cr", "16f", 0.125, 0.4826, 0.125], ["Si", "8a", 0.125, 0.125, 0.125], ["O", "32h", 0.0434, 0.2706, 0.4509]], "relaxed_in": "r²SCAN+U (U = 1 eV on Cr)", "starting_structure": "a measured one from the Crystallography Open Database"}, "values": {"band_gap_eV": 3.94, "gap_type": "indirect", "valence_top_at": "near k = (0.8, 0, 0)", "conduction_bottom_at": "Γ", "least_direct_gap_eV": 4.01, "least_direct_gap_at": "Γ", "sizes_of_the_largest_moments_within_atomic_spheres_μB": {"Cr": 3.02}}, "ground_state": {"method": "r²SCAN+U", "program": "dft", "energy_above_hull_meV_per_atom": 90, "band_gap_eV": 2.7, "magnetic_order": "antiferromagnetic"}, "notes_on_the_results": {"notes": ["The remaining notes are on the crystal's structure and ground state.", "The lowest calculated mixture of competing phases rests on the fitted energy of Cr, with which that metal's compounds are usually off by 0.1 eV for each of its atoms, and seldom by over 0.3. Alloys and other metal-rich compounds of Cr are left out in r²SCAN+U, and one of them might lower the mixture."]}, "run_times": {"this_property": ["HSE06 single point with band energies (14 atoms, 45 k-points, bands at 2 k-points, spin-polarised): 94 s on 16 vCPUs (AMD EPYC)."]}}